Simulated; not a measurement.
{"formula": "Ni5AlSb", "space_group": "P4/mmm", "property": "orbital make-up of the electronic states", "method": {"name": "r²SCAN, with Löwdin's projections of the states", "program": "our DFT code", "known_error": "In our tests on 61 crystals, our DFT code and VASP agreed within 0.05 eV on a centre and 1 point on a share nine times in ten, but another choice of orbitals often changes a share by 10 to 60% of itself, and typically moves a centre by 0.1 eV, or by 0.3 for an early metal's d and 0.7 for a metal's p."}, "notes": ["Our DFT code projects the states on free atoms' orbitals, made orthogonal by Löwdin's method, and our own script averages over energy, so counts and shares are approximate.", "A shell's centre is the mean energy of the middle 80% of its filled states, over all its element's atoms, and its marks are the means around their 10% and 90% points. Its count includes its share of the bonds, so a formally empty shell has one too.", "Energies are from the Fermi level, and states are counted down to −12 eV, or −17 for Al 3p, Sb 5s and Sb 5p. A shell may have gaps between its marks, so its centre is a mean and needn't be a level. Weight in a distant band can pull a mark far out, and the centre too.", "Densities of states are of both spins, and are converged to about 5%, except beside narrow peaks and in dips. Those at the Fermi level are averaged over about 0.1 eV, so beside a steep edge they take in its tail.", "The rest of the states lies in shells that aren't named, such as most elements' outer s, or in no orbital, as between the atoms. Most metals' empty p shells aren't projected on, so their neighbours' counts and shares take in part of that weight.", "These states are calculated without spin–orbit coupling, which would split Sb 5p."], "values": {"filled_shells": {"Ni 3d": {"electrons_per_atom": 8.9, "centre_eV": -1.9, "lower_mark_eV": -3.7, "upper_mark_eV": -0.7}, "Al 3p": {"electrons_per_atom": 2.5, "centre_eV": -4.18, "lower_mark_eV": -7.0, "upper_mark_eV": -1.7}, "Sb 5s": {"electrons_per_atom": 1.6, "centre_eV": -10.41, "lower_mark_eV": -11.8, "upper_mark_eV": -5.3}, "Sb 5p": {"electrons_per_atom": 3.6, "centre_eV": -4.23, "lower_mark_eV": -6.4, "upper_mark_eV": -1.3}}, "states_at_the_fermi_level_per_eV_per_atom": 0.33, "mean_states_per_eV_per_atom_in_ranges_from_the_fermi_level": {"−1.5 to 0 eV": 1.95, "−0.3 to 0 eV": 0.66, "0 to 0.3 eV": 0.25, "0 to 1.5 eV": 0.43}, "shares_at_the_fermi_level_percent": {"Ni 3d": 78, "Sb 5p": 9, "Al 3p": 7, "Sb 5s": 1, "the rest": 6}, "states_at_the_fermi_level_per_eV_per_atom_of_its_element": {"Ni 3d": 0.36, "Al 3p": 0.15, "Sb 5s": 0.013, "Sb 5p": 0.2}}, "structure": {"cell": {"a": 3.605, "c": 6.935}, "sites": [["Ni", "1a", 0, 0, 0], ["Ni", "4i", 0, 0.5, 0.2431], ["Al", "1c", 0.5, 0.5, 0], ["Sb", "1b", 0, 0, 0.5]], "relaxed_in": "r²SCAN", "starting_structure": "a calculated one from the Open Quantum Materials Database"}, "ground_state": {"method": "r²SCAN", "program": "our DFT code", "energy_above_hull_meV_per_atom": 49, "magnetic_order": "none"}, "notes_on_the_results": {"notes": ["Within 1.5 eV of the Fermi level the density of states, per eV and atom and averaged over about 0.1 eV, is highest (3.37) at −1.30 eV. It stays above half of that from −2.08 to −0.68 eV, which reaches beyond those 1.5 eV. Within 1.5 eV of the Fermi level it is lowest (0.23) at +0.15 eV."]}, "run_times": {"this_property": ["Our DFT code, r²SCAN single point with density of states (7 atoms, 500 k-points, 3,240-point k-mesh for the density of states): 40 s on 4 vCPUs (AMD EPYC)."]}}